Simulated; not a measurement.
{"formula": "Ba2Ge2Te5", "space_group": "Pna2_1", "property": "point defect", "of": {"defect": "Ge vacancy", "site": ["Ge", "4a", 0.0634, 0.5246, 0.3563]}, "method": {"name": "HSE06 supercell at one k-point, with the atoms held where r²SCAN+rVV10 left them after a search in PBEsol, and corrected for its size", "program": "VASP 6.6.1, with our DFT code for the band gap and the permittivities, and pydefect 0.10.1 for the correction"}, "notes": ["Charges from +2 to −2 were calculated, in a supercell of 72 atoms whose images lie 13.6 Å apart. There, at one mean-value k-point, away from Γ, VASP relaxed 18 defect structures with PBEsol, and then, with r²SCAN+rVV10, the best at each charge that the defect held. A relaxation stops, often at its first step in the second functional, once it is predicted to gain under 4 meV more in the first or 8 meV in the second, and that gain is counted. One that runs out of steps may have up to 50 meV left. The size correction (after Kumagai and Oba) uses a static permittivity of 13.5 to 14.6 by axis. Of two sites it is on the one that is lowest at a charge of 0, by 0.41 eV in PBEsol. Its other charges were started only there, and on another site its levels may differ.", "Only the nearest neighbours are listed, so longer bonds may be left out.", "The remaining notes are on the crystal's structure and ground state.", "Without spin–orbit coupling, a narrow gap in r²SCAN+rVV10 of a compound of Sb, Te, Hg or Tl can be too wide as well as too narrow."], "caution": "Some of these results are doubtful; see the notes after them.", "values": {"host_band_gap_eV": 1.35, "stable_charges": [2, 0, -2], "further_charges_may_be_stable": true, "transition_levels": [{"charges": "+2/0", "above_valence_band_eV": 0.5, "below_conduction_band_eV": 0.84}, {"charges": "0/-2", "above_valence_band_eV": 1.09, "below_conduction_band_eV": 0.25}]}, "structure": {"cell": {"a": 13.426, "b": 9.211, "c": 9.993}, "sites": [["Ba", "4a", 0.1658, 0.1044, 0], ["Ba", "4a", 0.181, 0.0613, 0.4829], ["Ge", "4a", 0.0223, 0.3213, 0.6901], ["Ge", "4a", 0.0634, 0.5246, 0.3563], ["Te", "4a", 0.0044, 0.9545, 0.2382], ["Te", "4a", 0.0551, 0.6774, 0.9483], ["Te", "4a", 0.0811, 0.7013, 0.5549], ["Te", "4a", 0.2116, 0.3766, 0.2624], ["Te", "4a", 0.2151, 0.3441, 0.7178]], "relaxed_in": "r²SCAN+rVV10", "starting_structure": "a calculated one from the Materials Project"}, "ground_state": {"method": "r²SCAN+rVV10", "program": "our DFT code", "energy_above_hull_meV_per_atom": 0, "magnetic_order": "none"}, "notes_on_the_results": {"notes": ["VASP then ran HSE06 on five of the defect's structures and on the perfect cell, with the atoms held. Those are the states that were stable in r²SCAN or might become so, and the hybrid hasn't tested any other charge. The valence-band top is the perfect cell's highest level, moved by r²SCAN's step from its k-point to the true top, and the gap of 1.3 eV is HSE06's by our DFT code. These values leave out spin–orbit coupling, which narrows the ground state's gap by 0.04 eV.", "As the Fermi level rises through the gap, the defect's charge seems to go from +2 to 0, then −2. (+2/0) lies 0.50 eV above the valence-band top and 0.84 eV below the conduction-band bottom. It takes more than one electron at once (negative U), and there the charge +1 lies 0.16 eV higher. (0/−2) lies 1.09 eV above the valence-band top and 0.25 eV below the conduction-band bottom. It takes more than one electron at once, but there the charge −1 lies 0.02 eV higher, so near that a negative U isn't shown.", "Counting from the valence-band top, the study from r²SCAN+rVV10's energies, in the same gap, has (+2/0) at 0.43 eV; (0/−1) at 1.02 eV; (−1/−2) at 1.04 eV.", "At a charge of 0, one Te atom nearby moves 1.9 Å towards the site, and then has 2 Ge at 2.75 to 3.07 Å and 2 Te at 2.81 Å. At a charge of −2, one Te atom nearby moves 1.0 Å towards the site, and then has 1 Ge at 2.69 Å and 1 Te at 2.81 Å. At a charge of +2, one Te atom nearby moves 2.0 Å towards the site, and then has 1 Ge at 2.69 Å and 3 Te at 2.79 to 3.15 Å, and 6 atoms have between them formed 2 Ge–Te bonds of 2.70 Å and 3 Te–Te bonds of 2.79 to 3.15 Å.", "That near the conduction-band bottom, and at so high a charge, (0/−2) may not lie in the gap at all, given the error of the correction for the cell's size.", "The study in r²SCAN has these doubts, which the hybrid hasn't tested. Two or more of the vacancy's holes can bond the anions around it in many ways, and the search began from few of those. In our tests on cations' vacancies a wider one lowered some states by over 1 eV, and changed the stable charges of 25 of 38, mostly by adding a positive one low in the gap. So at the charges that hold that many holes the energy may be too high, and a stable charge or a level may be missing or wrong. A separate search, for the crystal's doping limits, found this defect lower, with a formation energy at the valence-band top of 1.96 eV at a charge of −1 and 3.01 eV at −2, though perhaps on another site. So a stable charge or a level may be missing or wrong here."], "on_the_method": {"known_error": "This sort of defect wasn't checked systematically, but donors' levels deeper than 0.1 eV were 0.3 eV from measured ones on average, and anion vacancies' 0.5 eV."}}, "run_times": {"this_property": ["Our DFT code, r²SCAN single point (36 atoms, 8 k-points): 46 s on 4 vCPUs (AMD EPYC).", "Our DFT code, r²SCAN single point (36 atoms, 36 k-points): 34 s on 16 vCPUs (AMD EPYC).", "Our DFT code, r²SCAN single point with band energies, 4 runs (36 atoms, 8 k-points): from 39 s (bands at 14 k-points) to 1.8 min (bands at 53 k-points) on 16 vCPUs (AMD EPYC), summing to 4.3 min.", "Our DFT code, HSE06 single point with band energies (36 atoms, 4 k-points, bands at 3 k-points): 6.3 min on 32 vCPUs (Intel Xeon).", "Our DFT code, r²SCAN single point with band energies (36 atoms, 24 k-points, bands at 4 k-points): 44 s on 16 vCPUs (Intel Xeon).", "Our DFT code, r²SCAN DFPT Γ-point phonons, permittivity and Born charges with their ground state (36 atoms, 24 k-points, further k-points of its own for the field's response): 23 min on 16 vCPUs (Intel Xeon).", "pydefect, finite-size charge corrections, 21 runs: 2 to 6 s each on 4 vCPUs, summing to 55 s.", "Its runs, timed or not, include those on the perfect crystal, and the semilocal search for the defect's structures."]}}